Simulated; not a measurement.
{"compound": "Zr(C7H7)(C5H5)", "formula": "C12H12Zr", "g_per_mol": 247.5, "ligands_with_charges_guessed_from_their_bond_lengths": {"C7H7": "C1=CC=C[CH-]C=C1, bound by 7 C", "C5H5": "c1cc[cH-]c1, bound by 5 C"}, "crystal": "The start is a measured structure (at 133 K, Tamm et al., 2005, doi:10.1021/om050192c; COD 4061467). As it's used here, it's in Pnma and is made of molecules, with 4 C12H12Zr in a primitive cell.", "method": "Plane-wave PAW DFT in VASP 6.6.1, at 520 eV, without spin–orbit coupling. rev-vdW-DF2 relaxed the crystal, with its cell and in its starting symmetry unless a mode at Γ proved clearly unstable, and the free molecule. r²SCAN-D4, r²SCAN+rVV10 and, in all but the dearest crystals, PBE0-D4 are single points on those structures. The compound is taken to stay this crystal and to evaporate whole: melting, other crystal forms, the loss of a ligand and decomposition weren't calculated, so a value doesn't show that it can be sublimed. Each molecule is in a cube that keeps it over 9 Å from its images, with a dipole correction. The crystal's k-mesh is 2×2×2 for its energies, in a primitive cell of 8.2×10.5×11.0 Å. PBE0's exact exchange is cut off at 7 Å in both phases. No larger or smaller molecule was tried in the vapour. Every method shares rev-vdW-DF2's harmonic vibrations. The crystal has no thermal expansion or disorder, which overstates the entropy of sublimation and the pressure. The gas is ideal, with one conformer and any mirror image. Above its melting point the real pressure is the liquid's, which is lower. The vibrations come from finite differences, of 0.007 Å in the gas and 0.015 Å in the crystal, in a cell of 200 atoms at one k-point, with Phonopy and no dipole–dipole correction. Imaginary modes count as real, and none as under 8 cm⁻¹. By our own approximation, each group that can turn has a weak further spring, so that its entropy tends to a free rotor's and doesn't grow without limit.", "known_errors": ["In a check against measurements, rev-vdW-DF2 met our marks for enthalpies and temperatures, but missed our mark for changes between like compounds. They're mostly halides, carbonyls, cyclopentadienyls and β-diketonates, with no amide or alkoxide. Some vibrations, single points and gases' shapes were redone after its first scores.", "On 69 measured crystals the enthalpy's mean error was 13% in rev-vdW-DF2, 13% in r²SCAN-D4, 19% in r²SCAN+rVV10 and 11% in PBE0-D4, with biases of +8%, +3%, +17% and +3%. Part of that is the measurements', as two of one compound differ by 13% on average, in the 39 that have several. In rev-vdW-DF2 the change between 92 like pairs was off by 14 kJ/mol (81% of its mean size), with the right sign in 40 of the 53 changes of 10 kJ/mol or more.", "On 29, the kelvins at which a measured pressure is reached were off by 8%, 12%, 8% and 12%, in that order of methods, and the pressures by a mean 1.0, 1.6, 1.0 and 1.7 powers of ten. For the 16 metal-organics, hypothetical packings included, log10 of the calculated pressure over the measured one averaged +1.2, +1.9, +0.1 and +2.4, and 9 M(acac)3's entropies of sublimation were 12 to 20% too high, which r²SCAN+rVV10's high enthalpies offset.", "Hypothetical packings were off by 24% in 25 enthalpies and 15% in 6 temperatures, in rev-vdW-DF2. The worst temperature, ZrBr4's, was off by -44%.", "A second DFT program, our DFT code, repeated 44 early crystals' static energies on the same structures. It differed by a mean 1.5% in r²SCAN+rVV10, but was always lower in rev-vdW-DF2: by 4 to 7% for compounds with carbon, and by up to 18% for halides.", "In small crystals, 680 eV (six tested) or finer grids (five) moved the static energies by 0.6% at most. Another 3 Å on the least vacuum and the mesh's least repeat (eleven) moved them by up to 0.3%, or 2% in SbI3. A larger cell for the vibrations moved six crystals' entropies by up to 1.6%, and their lowest optical modes by up to 7%, but in 39 whose first cell had forces of over 0.04 eV/Å it moved the entropy by up to 6%, and in 17 of those a low mode by 10 to 58%. ", "For a random 30 early molecules of over 35 atoms, a longer search of the gas's shapes, from another seed, gained at most 0.6 kJ/mol (0.3% of the static energy). "], "spin": {"net_unpaired_electrons": "0", "about": "The lowest that was found in r²SCAN, for the molecule in its starting shape. It's held in both phases, with the crystal's molecules parallel.", "others_in_kJ_per_mol_above_it": {"2": 185}}, "sublimation": [{"change": "Zr(C7H7)(C5H5), crystal → Zr(C7H7)(C5H5), gas", "static_energy_kJ_per_mol": {"rev-vdW-DF2": 107.0, "r²SCAN-D4": 95.2, "r²SCAN+rVV10": 112.8, "PBE0-D4": 91.6, "range": "21.2 kJ/mol, 21% of their mean size"}, "enthalpy_at_298_K_kJ_per_mol": {"rev-vdW-DF2": 100.9, "r²SCAN-D4": 89.1, "r²SCAN+rVV10": 106.7, "PBE0-D4": 85.5, "range": "21.2 kJ/mol, 22% of their mean size"}, "entropy_at_298_K_and_1_bar_J_per_mol_K": 194, "zero_point_change_kJ_per_mol": -3.3}], "vapour_pressure_over_the_crystal": {"°C": [25, 75, 125, 175], "log10_Pa": {"rev-vdW-DF2": [0.0], "r²SCAN-D4": [-0.5, 1.7, 3.4, 4.7], "r²SCAN+rVV10": [-3.6, -0.9, 1.1], "PBE0-D4": [0.1, 2.3, 3.9, 5.1]}, "K_at_which_it_is_133_Pa_(1_Torr)": {"rev-vdW-DF2": 407, "r²SCAN-D4": 359, "r²SCAN+rVV10": 431, "PBE0-D4": 344, "range": "87 K, 23% of their mean size"}}, "parts_of_the_first_static_energy_kJ_per_mol": {"parting_the_rigid_molecules_in_rev-vdW-DF2": 108.5, "their_relaxing_in_the_gas_in_rev-vdW-DF2": -1.5, "the_D4_term_of_r²SCAN-D4": 52.3, "the_D4_term_of_PBE0-D4": 89.6}, "in_rev-vdW-DF2": {"mean_bonds_Å": {"measured": {"Zr–C": 2.404}, "relaxed_crystal": {"Zr–C": 2.413}, "gas": {"Zr–C": 2.414}}, "crystal": {"density_g_per_cm3": 1.741, "short_contacts_between_molecules_Å": {"C···H": 2.59, "H···H": 2.33, "C···C": 3.6}, "lowest_optical_modes_at_Γ_cm-1": "25 29 34 34 44 46 47 48 50 52 56 58", "space_group": "Pnma", "hall_symbol": "-P 2ac 2n", "cell_Å_and_degrees": [10.979, 10.479, 8.208, 90.0, 90.0, 90.0], "fractional_sites": "Zr 0.1341 0.2500 0.4428; C 0.3466 0.2500 0.4534; C 0.3090 0.1269 0.3966; C 0.2231 0.0964 0.2709; C 0.1538 0.1817 0.1707; C 0.0892 0.2500 0.7414; C 0.0307 0.1398 0.6756; C 0.9366 0.1820 0.5684; H 0.4047 0.2500 0.5616; H 0.3422 0.0457 0.4673; H 0.2007 0.9952 0.2584; H 0.0838 0.1374 0.0948; H 0.1655 0.2500 0.8265; H 0.0543 0.0409 0.7022; H 0.8755 0.1219 0.4970"}, "gas": {"Zr(C7H7)(C5H5)": {"search": "The learned potential OrbMol-v2 relaxed 16 shaken starts, with any groups turned, and no other isomer tried. DFT relaxed the shape that it has in the crystal's start, and the potential's lowest. They ended within 0.3 kJ/mol. One ring was then turned halfway to its next atom and it was relaxed again, which gained under 0.3 kJ/mol, if anything.", "ligand_atoms_at_bonding_distance": "Zr has 12 C", "dipole_D": 1.84, "symmetry_within_0.3_Å": {"symmetry_number": 1}, "structure_Å": "Zr -0.033 -0.007 0.004; C 1.305 0.762 -1.764; C 1.205 1.817 -0.801; C 1.619 -0.618 -1.546; C 1.394 1.752 0.617; C 1.911 -1.284 -0.313; C 1.729 0.617 1.422; C 1.959 -0.734 1.008; C -2.088 -0.135 1.435; C -1.883 -1.441 0.905; C -2.402 0.735 0.353; C -2.071 -1.377 -0.506; C -2.392 -0.032 -0.846; H 1.020 1.025 -2.784; H 0.854 2.775 -1.187; H 1.542 -1.263 -2.423; H 1.167 2.669 1.165; H 2.024 -2.367 -0.377; H 1.724 0.786 2.500; H 2.106 -1.456 1.814; H -2.017 0.147 2.484; H -1.628 -2.331 1.476; H -2.614 1.800 0.430; H -1.984 -2.210 -1.201; H -2.594 0.344 -1.848"}}}, "doubts": ["Some of these results are doubtful; see the notes after them."], "notes_on_the_results": {"doubts": ["Free Zr(C7H7)(C5H5) has 1 mode under 15 cm⁻¹ in size. Unless it's only a group's turning, such a mode swings too far in the harmonic model, and each may overstate the pressure two to four times."]}, "run_times": ["r²SCAN single point on a molecule, to choose its spin, in VASP, 2 runs (25 atoms): 62 to 86 s each on 16 vCPUs (AMD EPYC).", "rev-vdW-DF2 relaxation of a crystal and its cell in VASP (100 atoms): 490 s on 16 vCPUs (AMD EPYC).", "rev-vdW-DF2 force constants of a crystal by finite differences in VASP, 2 runs (200 atoms): 3,518 to 3,640 s each on 16 vCPUs (AMD EPYC, Intel Xeon).", "phonons and free energies from the force constants, in Phonopy (100 atoms): 3 s on 4 vCPUs (AMD EPYC).", "single points on a crystal, up to r²SCAN+rVV10, in VASP (100 atoms): 357 s on 16 vCPUs (AMD EPYC).", "single points on a crystal, up to PBE0, in VASP (100 atoms): 1,013 s on 16 vCPUs (Intel Xeon).", "rev-vdW-DF2 single point on a molecule in its crystal's shape, in VASP (25 atoms): 74 s on 16 vCPUs (Intel Xeon).", "a search of a molecule's shapes, with the learned potential OrbMol-v2 (25 atoms): 56 s on 8 vCPUs (AMD EPYC).", "rev-vdW-DF2 relaxation of a molecule in VASP, 3 runs (25 atoms): 354 to 701 s each on 16 vCPUs (AMD EPYC, Intel Xeon).", "rev-vdW-DF2 force constants of a molecule by finite differences in VASP, 2 runs (25 atoms): 1,135 to 1,194 s each on 16 vCPUs (AMD EPYC).", "single points on a molecule, up to r²SCAN+rVV10, in VASP (25 atoms): 504 s on 16 vCPUs (AMD EPYC).", "single points on a molecule, up to PBE0, in VASP (25 atoms): 154 s on 16 vCPUs (AMD EPYC)."]}